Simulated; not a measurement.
{"fragment": "CHCHCHC", "formula": "C4H3", "face": "NbSi₂(10-12)", "about": "Part of a network of reactions for the thermal atomic layer deposition of NbSi2 on itself. The slab was cut from the crystal at rev-vdW-DF2's lattice (a = 4.810, c = 6.607 Å), and is 7.6 Å thick, with its lowest 52% of atoms held and Si outermost. In rev-vdW-DF2 it had the lowest surface energy, by only 1 to 3%, of 24 endings of 6 low-index faces that aren't polar, each in its smallest cell, at chemical potentials midway between those of the film's equilibria with its two neighbouring solids. In rev-vdW-DF2's tests of this slab with Cl, CO and an adatom, a finer k-mesh than the energies' moved an energy of adsorption by up to 0.006 eV (0.5%), a wider cell (where the site was the same) by 0.01 eV (1.0%), and more held layers by 0.03 eV (2.5%), where the percentages are of those energies' mean size.", "method": "Plane-wave PAW DFT. rev-vdW-DF2 made the structures and vibrations, from starts that learned potentials proposed, and r²SCAN+rVV10, optB88-vdW and RPBE are single points on those structures. optB88-vdW is close kin to rev-vdW-DF2, so their agreement shows little, and RPBE has no dispersion, so it binds large fragments too weakly. A star marks what is adsorbed. Each fragment is alone in its cell on a clean face, where a film that grows is crowded and rough. Energies are electronic, with no zero-point energy unless they say so. The slab is Nb27Si60, with its lowest 45 atoms held, in a cell of 1.53 nm² by 22.5 Å, with a dipole correction. Its k-mesh is 2×2 shifted for structures and 3×3 shifted for energies, which are extrapolated from a Gaussian smearing of 0.2 eV. Each energy had a search for lower electronic states. rev-vdW-DF2's also tested for a magnet, and the other methods have spin only where it found one. Free molecules and solids were relaxed in rev-vdW-DF2 too, in cells and meshes of their own, and each method has one cutoff for them and the slab. Atoms count as bonded within 1.22 times the sum of their covalent radii plus 0.1 Å, and hollows of different stacking aren't told apart. Wavenumbers are with the slab held still, so by the reduced mass the stretch of a bond to one of its atoms is too low, by up to about half where that atom is much the lighter.", "search": "The learned potential PET-MAD relaxed 112 starts, which were made by docking it at random sites. It then tried 64 changes to the lowest. Another learned potential relaxed 144 more starts. DFT relaxed 5 of the proposed structures.", "known_errors": ["Against 9 binding energies of H, O and small molecules on Ru, Rh and Ir, derived from measurements, the mean absolute error was 0.33 eV (29% of the mean size) in rev-vdW-DF2, 0.49 (43%) in r²SCAN+rVV10, 0.33 (29%) in optB88-vdW and 0.29 (25%) in RPBE. In rev-vdW-DF2, all of them were too strong. RPBE's error is mostly that of NH₃ and two alkanes, which it binds too weakly or not at all. In rev-vdW-DF2, 7 differences between them of over 0.2 eV (0.61 on average) were 25% off, and 100% had the right sign. So rev-vdW-DF2 missed our pass mark (0.2 eV and 25%, with differences under 50% off and 85% right in sign). Trends between faces are barely tested. No measured case had a halogen, a precursor or a large ligand, or was on Mo or a compound.", "A random 75 early fragments were searched again, about three times as hard and from another seed. In rev-vdW-DF2 that found a state over 0.1 eV lower (3% of a mean formation energy) in 6 of them, by at most 0.8 eV. The larger ones among them had had about 50 to 65 starts on PET-MAD, where later ones have 112."], "first_starts_that_became_something_else_on_PET-MAD": {"CHCHCCH*": 1, "[CH]1[C]2[CH][CH]12*": 1, "cyclo[CCH(CH)CH]*": 1, "CHCHCC* + H*": 1}, "formation_energy_eV": {"reaction": "4 CH4(g) → CHCHCHC* + 6.5 H2(g)", "rev-vdW-DF2": 3.68, "r²SCAN+rVV10": 4.21, "optB88-vdW": 3.68, "RPBE": 5.13, "range": "1.45 eV, 35% of their mean size (0.53 eV without RPBE)", "signs": "agree"}, "in_rev-vdW-DF2": {"bonded": "C to 1 Nb and 2 Si; C to 1 Nb (×2); C to 1 Nb and 1 Si", "bonds_to_the_slab_Å": {"C1–Si(s)": [1.86, 1.92], "C1–Nb(s)": [2.33], "C2–Nb(s)": [2.58], "C4–Nb(s)": [2.61], "C6–Si(s)": [1.84], "C6–Nb(s)": [2.48]}, "own_bonds_Å": {"C1–C2": 1.41, "C2–H3": 1.1, "C2–C4": 1.47, "C4–H5": 1.1, "C4–C6": 1.4, "C6–H7": 1.1}, "bader_charge_e": -2.54, "bader_charges_e": {"C1": -1.53, "C2": -0.12, "H3": 0.03, "C4": -0.12, "H5": 0.04, "C6": -0.88, "H7": 0.04}, "work_function_eV": {"clean": 4.98, "with_it": 4.67}, "d_band_centre_of_the_bonded_atoms_when_clean_eV": 0.6, "largest_move_of_a_slab_atom_Å": 0.56, "wavenumbers_cm-1": "214 243 318 360 420 483 528 600 736 754 839 907 917 1156 1267 1337 1394 1443 2968 2985 3014", "poses_and_their_eV_above_it_on_the_structures_mesh": [["C to 1 Nb and 2 Si; C to 1 Nb (×2); C to 1 Nb and 1 Si", 0.0], ["C to 1 Nb and 2 Si; C to 1 Nb (×2); C to 2 Nb and 1 Si; H to 1 Nb", 0.04], ["C to 1 Nb and 2 Si; C to 2 Nb and 1 Si; H to 1 Nb", 0.37], ["C to 2 Nb and 1 Si; C to 1 Nb and 1 Si", 0.62], ["C to 2 Nb and 1 Si; C to 1 Nb (×2); C to 2 Si", 0.63]], "structure_Å": "C1 0.00 0.00 0.31; C2 0.53 -1.18 0.89; H3 -0.19 -1.80 1.43; C4 1.90 -1.62 1.18; H5 1.90 -2.42 1.93; C6 3.15 -1.07 0.91; H7 3.96 -1.44 1.56; Nb(s) -0.19 -1.35 -1.58; Si(s) 0.80 1.38 -0.64; Si(s) -1.91 0.03 0.12; Nb(s) 2.85 -2.53 -1.08; Si(s) 3.73 0.12 -0.38"}, "run_times": ["a search for a fragment's poses with the learned potential PET-MAD (94 atoms): 485 s on 16 vCPUs (AMD EPYC).", "relaxations with a learned potential, and not DFT (94 atoms): 27 s on one shared H100.", "rev-vdW-DF2 relaxation of a slab, 6 runs (87 to 94 atoms): 33 to 373 s each on 16 vCPUs (AMD EPYC, Intel Xeon).", "rev-vdW-DF2 single point on a slab, with a search for lower electronic states, 4 runs (87 to 94 atoms): 16 to 270 s each on 16 vCPUs (AMD EPYC).", "r²SCAN+rVV10 single point on a slab, with a search for lower electronic states, 2 runs (87 to 94 atoms): 126 to 187 s each on 16 vCPUs (AMD EPYC).", "optB88-vdW single point on a slab, with a search for lower electronic states, 2 runs (87 to 94 atoms): 36 to 53 s each on 16 vCPUs (AMD EPYC).", "RPBE single point on a slab, with a search for lower electronic states, 2 runs (87 to 94 atoms): 31 to 40 s each on 16 vCPUs (AMD EPYC).", "rev-vdW-DF2 force constants of an adsorbate by finite differences in the DFT code, 2 runs (94 atoms): 261 to 436 s each on 16 vCPUs (AMD EPYC)."]}